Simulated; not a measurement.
{"material": "amorphous Nb₅₀Hf₂₅La₂₅ oxide", "nominal_atomic_percent": {"Hf": 8.0, "La": 8.0, "Nb": 16.0, "O": 68.0}, "how_its_cells_were_made": "The learned potential PET-MAD-S 1.6 cooled 6 melts of about 100 atoms (starting temperature 4300 to 4500 K) at 94 to 99 K/ps, with its pressure corrected to DFT's, to 45% of their starting temperature, and then to 300 K in a few ps. VASP, in r²SCAN+rVV10 without spin, then relaxed each glass's atoms and volume at 0 K. Springs kept the hot anions from pairing. So fast a quench leaves more disorder than a real glass has, and the composition may really crystallise or unmix.", "cell": "Number 4 of 6. One cell's values scatter about the glass's.", "atoms_in_the_cell": {"Hf": 8, "La": 8, "Nb": 16, "O": 68}, "structure": {"method": "A learned potential's quench, last relaxed in r²SCAN+rVV10 by our DFT code.", "cubic_cell_side_angstrom": 11.052, "positions_angstrom": {"Hf": [[0.99, 3.16, 1.2], [8.48, 7.41, 1.23], [2.03, 5.45, 9.29], [1.39, 1.55, 4.6], [5.14, 1.5, 3.45], [3.55, 3.91, 6.53], [5.21, 9.99, 9.3], [4.11, 4.65, 1.3]], "La": [[10.03, 9.5, 4.0], [2.03, 5.71, 3.81], [9.36, 4.35, 10.36], [0.67, 1.71, 9.14], [7.87, 6.77, 5.57], [4.24, 7.37, 6.49], [7.51, 10.49, 6.76], [4.54, 7.76, 0.82]], "Nb": [[0.36, 8.53, 1.0], [10.62, 7.49, 7.6], [3.13, 0.31, 0.59], [10.84, 4.1, 6.39], [4.15, 2.68, 9.53], [7.04, 3.55, 7.22], [8.76, 2.01, 4.89], [7.63, 7.71, 9.12], [7.99, 1.11, 1.85], [4.03, 0.47, 6.08], [1.81, 9.11, 9.23], [6.14, 9.22, 3.64], [2.52, 9.5, 3.88], [6.97, 4.2, 2.41], [9.18, 10.34, 9.87], [9.73, 5.16, 3.14]], "O": [[5.82, 8.07, 9.81], [8.28, 8.7, 10.71], [3.39, 5.59, 7.74], [2.02, 10.53, 1.77], [5.03, 3.52, 10.83], [7.68, 2.86, 1.12], [9.65, 0.51, 8.6], [3.39, 5.68, 10.67], [5.2, 3.47, 2.72], [3.25, 0.63, 4.08], [0.88, 2.0, 2.83], [5.68, 7.74, 4.64], [2.56, 3.37, 8.58], [3.55, 8.84, 8.55], [6.51, 0.08, 2.35], [8.52, 0.33, 0.25], [6.75, 8.06, 7.33], [1.0, 10.62, 4.54], [10.71, 2.29, 5.44], [8.81, 3.79, 6.12], [8.99, 6.46, 7.97], [2.07, 8.38, 0.04], [2.51, 7.83, 4.74], [10.16, 7.9, 5.89], [0.23, 4.88, 2.16], [9.28, 0.78, 3.11], [2.14, 10.9, 9.79], [0.78, 4.47, 10.49], [9.33, 3.35, 3.4], [10.53, 5.38, 4.88], [4.24, 1.25, 1.68], [0.52, 5.75, 7.19], [4.22, 9.3, 2.96], [9.73, 9.2, 1.71], [4.53, 2.33, 5.34], [9.2, 8.84, 8.4], [10.95, 9.71, 10.42], [10.59, 2.32, 0.04], [3.4, 9.78, 5.68], [9.2, 7.08, 3.21], [7.15, 2.23, 3.63], [5.7, 10.93, 4.77], [7.77, 9.18, 4.67], [7.75, 3.54, 8.85], [2.44, 1.22, 6.68], [10.59, 3.51, 8.11], [7.19, 10.3, 9.12], [1.04, 8.39, 2.81], [6.02, 5.52, 1.47], [5.17, 10.88, 7.45], [8.61, 5.26, 1.49], [9.2, 0.31, 5.5], [4.6, 0.93, 9.76], [2.61, 3.87, 2.23], [7.86, 6.32, 10.37], [7.56, 5.12, 3.9], [0.69, 9.2, 7.73], [3.85, 5.29, 5.21], [6.41, 5.18, 6.71], [3.57, 6.33, 2.26], [2.43, 2.15, 10.97], [10.5, 7.02, 0.56], [1.68, 3.66, 5.66], [6.77, 8.32, 2.06], [4.4, 9.98, 0.12], [5.11, 3.06, 7.87], [0.98, 7.21, 9.13], [7.28, 1.85, 6.24]]}}, "density": {"method": "The volume that VASP's r²SCAN+rVV10 gave after the learned potential's quench.", "known_error": "It was 4% from the measured density (root mean square) in 45 oxide glasses and dense films.", "g_per_cm3": 6.29}, "thermal_conductivity": {"method": "Calculated by the harmonic theory of Allen and Feldman, in r²SCAN+rVV10 without spin, by our plane-wave PAW DFT code. That relaxed the cell's atoms again at its volume, to 0.003 eV/Å, and found its force constants by perturbation theory, at 500 eV and Γ. They were interpolated to 4×4×4 wavevectors, with the long-ranged forces of the Born charges. A mode's diffusivity sums its couplings to the others by the heat flux, and we gave that sum's delta function a Gaussian's standard deviation of 1.1 meV, which is four spacings of the lower half of the modes. The modes have Bose–Einstein statistics, and the structure is frozen at every temperature. Anharmonicity, the long free paths of sound waves, any electrons' heat and a film's interfaces are left out.", "known_error": "It usually reads low, and it failed its check on films. For about 55 bulk oxide glasses at room temperature, it gave a median 0.8 of the measured value, and 0.65 to 1.1 for eight in ten. About a quarter of those were measured as diffusivities, which we multiplied by our own heat capacities. For 19 oxide and nitride films the median was 0.8 too, but that range was 0.5 to 1.6, and it predicted the changes between one laboratory's films no better than assuming none. In–Zn and In–Ga–Zn oxides read 0.45 to 0.75, and no oxide of Hf or Zr could be checked. Other temperatures are nearly unchecked, and the cold values can be much lower still, as Si₃N₄'s was at 100 K.", "at_300_k_w_per_m_k": 0.758, "along_x_y_and_z_at_300_k_w_per_m_k": [0.776, 0.754, 0.744], "by_temperature_w_per_m_k": {"100 K": 0.388, "150 K": 0.529, "200 K": 0.631, "250 K": 0.705, "300 K": 0.758, "400 K": 0.825, "500 K": 0.863, "600 K": 0.886}}, "dielectric_response": {"method": "Perturbation theory in r²SCAN+rVV10 by our DFT code, on a shifted 2×2×2 mesh, with the ions' part from the harmonic modes at Γ. One soft mode can dominate that part in a cell.", "known_error": "These weren't themselves checked against measurements. In 356 oxide cells both constants were a median 2% above those of a method in VASP, whose static constant erred by about 25% against measured oxides. That one was 1.6 to 1.8 times too high for five of nine films with much La or Zr, and only 0.4 to 0.6 of the four highest measured constants, those of Nb₂O₅, SrTa₂O₆, LaLuO₃ and a bismuth borate.", "electronic_dielectric_constant": 4.58, "static_dielectric_constant": 26.4, "mean_born_charges_e": {"Hf": 5.22, "La": 4.52, "Nb": 5.75, "O": -2.5}}, "run_times": ["r²SCAN+rVV10 relaxation, perturbation theory with a field and Allen–Feldman sums in our DFT code (100 atoms): 618 s on 16 vCPUs (AMD EPYC)."]}